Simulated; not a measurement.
{"formula": "Cu3SbSe4", "space_group": "I-42m", "property": "lattice thermal conductivity", "of": {"temperature_K": 600}, "method": {"name": "the phonons' Boltzmann equation with three-phonon, four-phonon and isotope scattering but none by electrons, and wave-like tunnelling between branches, on forces from r²SCAN", "program": "The DFT code, phono3py 4.13 and FourPhonon 1.3, with our own scripts for the force constants", "known_error": "In our tests near 300 K, some in PBEsol, crystals that were too anharmonic for this method or had imaginary modes came out at 0.3 to 4 times the measured value."}, "notes": ["In r²SCAN the crystal has no gap, or one of under 0.1 eV. Heat that electrons carry, which is most of a good metal's, is left out, and so is their scattering of phonons. In our test, InAs, InSb and black phosphorus, whose calculated gaps are under 0.1 eV, came within 13% of their measured conductivities. Cu, TiC and θ-TaN came within 15% of the lattice's part in published calculations that have that scattering, but W was 4 times as high. Al was about 2 to 3.5 times as high as published even without it. TiN, HfN, TaC and NbC, which were checked for their high values, were 4 to 9 times as high as published lattice parts.", "The supercells' electrons are smeared by 0.2 eV, which weakens any anomaly that comes from the Fermi surface.", "Wavevectors q are in the reciprocal axes of the conventional cell.", "The values leave out spin–orbit coupling.", "The remaining notes are on the crystal's structure and ground state.", "r²SCAN puts Cu's and Ag's filled d levels too high, so such a compound's gap is typically 0.6 to 1.1 eV too narrow, and can close."], "caution": "Some of these results are doubtful; see the notes after them.", "structure": {"cell": {"a": 5.665, "c": 11.284}, "sites": [["Cu", "2a", 0, 0, 0], ["Cu", "4d", 0, 0.5, 0.25], ["Sb", "2b", 0, 0, 0.5], ["Se", "8i", 0.2343, 0.2343, 0.1336]], "relaxed_in": "r²SCAN", "starting_structure": "a measured one from the Crystallography Open Database"}, "values": {"conductivity_W_per_m_K": null}, "measured": ["The measured thermal conductivity of the lattice is about 3.11 W/(m K), at 300 K, by laser flash, on a polycrystal (Zhao et al., Nanomaterials, 2023).", "Defects scatter too, so a real sample's value tends to lie below a perfect crystal's."], "ground_state": {"method": "r²SCAN", "program": "dft", "energy_above_hull_meV_per_atom": 0, "magnetic_order": "none"}, "notes_on_the_results": {"notes": ["The conductivity isn't settled, since in displacements as large as thermal motion's at 600 K the cubic forces are 36.5% of the harmonic ones, and we trust force constants of the lattice at rest only up to 30%. The fitted force constants give no imaginary phonon.", "Its phonons' widths are on average 8.2% of their frequencies, where we trust this perturbation theory only up to 8%. Without four-phonon scattering, whose calculated rates are unsure once they are so high, the mean width would be 4.9%. The solution itself came to 2.12 W/(m K), as a mean over directions. That and the figures below may be far off, and count as no values. In our tests, crystals that were too anharmonic mostly came out at 0.4 to 0.9 times their measured conductivities, but CuI at 4 times. The force constants were fitted to the forces in 140 randomly displaced supercells, without the long-range forces of Born charges, which need a gap.", "By direction, the solution came to 2.22 W/(m K) in the plane of a and b, and 1.91 along c.", "The heat capacity is 1.81 MJ/(m³ K). In displacements as large as classical thermal motion's, the cubic forces are 37% of the harmonic ones. The strongest bonds set that figure, which says little of a loosely held atom. Over all the modes, most of which carry little heat, the phonons' widths are on average 8.2% of their frequencies, and would be 4.9% without four-phonon scattering. Four-phonon collisions make 25% of the scattering of those that carry the heat.", "Half of the heat is carried by phonons below 32 cm⁻¹, and nine tenths below 80, in a spectrum that reaches 211. Half is carried by free paths of over 31 nm, in modes that hold 0.61% of the heat capacity. Half is carried by phonons that are faster than 2.0 km/s, and half by those that live longer than 16 ps. These medians follow whichever modes still carry the heat, so more scattering can raise them.", "By frequency, 19% of the heat is carried below 20 cm⁻¹, and from there, in steps of 10 cm⁻¹, the shares are 23, 20, 15, 6, 4, 3, 4 and 3%, with 3% above 100. By branch, counted from the lowest at each wavevector, the first 6 carry 30, 22, 28, 1, 1 and 2%, and the other 18 together 15%.", "These are the 8 modes with the largest shares of the heat on this mesh of 1,210 wavevectors, each with its number of equivalent wavevectors, its frequency, speed and lifetime, and their joint share: branch 3 at q = (1/11, 0, 0), ×4, 21 cm⁻¹, 3.8 km/s, 75 ps, 7.6%; branch 3 at q = (1/11, 0, 1/5), ×8, 33 cm⁻¹, 4.0 km/s, 21 ps, 4.3%; branch 1 at q = (1/11, 0, 1/5), ×8, 13 cm⁻¹, 1.6 km/s, 110 ps, 3.4%; branch 3 at q = (0, 0, 1/5), ×2, 23 cm⁻¹, 3.8 km/s, 54 ps, 3.1%; branch 3 at q = (1/11, 1/11, 1/5), ×8, 41 cm⁻¹, 4.1 km/s, 16 ps, 2.9%; branch 3 at q = (1/11, 1/11, 0), ×4, 31 cm⁻¹, 4.0 km/s, 29 ps, 2.8%; branch 2 at q = (1/11, 0, 0), ×4, 12 cm⁻¹, 2.2 km/s, 74 ps, 2.5%; branch 1 at q = (1/11, 0, 0), ×4, 12 cm⁻¹, 2.2 km/s, 67 ps, 2.3%. The modes nearest Γ also stand for the longer waves that the mesh misses, so their shares, and those of the lowest frequencies, depend on the mesh. The four-phonon rates are sampled at random, so the lifetime and share of a mode that is scattered mostly that way can be far off.", "It would be 33% higher without four-phonon scattering, the same with one isotope of each element, and the same by relaxation times, which treat every collision as resisting the flow. Tunnelling between modes gives 9% of it, or 0.19 W/(m K), which is left out of the shares of the heat above. Tunnelling isn't calculated again for any figure in grains, with one isotope or without four-phonon scattering. Our own correction for the longest sound waves, which phono3py's mesh samples poorly, gives 13% of the conductivity. In grains of 100 nm, whose walls scatter every phonon, it is 1.45 W/(m K), or 68% as much.", "At 600 K its phonons are strongly damped. Heat then also shifts their frequencies, which is left out, and can change the value by a third or more.", "A separate calculation of its harmonic spectrum, by frozen waves, found no imaginary mode at its own wavevectors.", "The remaining notes are on the crystal's structure and ground state.", "Learned potentials relaxed some other structures of this formula and put them higher, and DFT didn't calculate them, so one may still be lower."]}, "run_times": {"this_property": ["Drawing of randomly displaced supercells: 1 s on 4 vCPUs (AMD EPYC).", "r²SCAN single point, 144 runs: from 15 s (24 atoms, 32 k-points) to 67 s (40 atoms, 60 k-points) on 16 vCPUs (AMD EPYC), summing to 63 min.", "phono3py and FourPhonon, phonon Boltzmann transport with three-phonon scattering and randomly sampled four-phonon processes, after a fit of force constants to given forces (8 atoms, 1,210 three-phonon q-points): 2.8 min on 16 vCPUs (AMD EPYC).", "Together these used 18 vCPU-hours."]}}